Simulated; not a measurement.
{"material": "amorphous N₃₄H₃₃Si₃₃ at 2.210 g/cm³", "family": "covalent amorphous films", "design": {"base": "Si", "second": "H", "second_percent": 33, "third": "N", "third_percent": 34, "fourth": null, "fourth_percent": 0, "packing": 86}, "nominal_atomic_percent": {"H": 33.0, "N": 34.0, "Si": 33.0}, "method": "One cell of this glass, which learned potentials quenched from the melt and DFT then relaxed. One cell's values scatter about the glass's. Springs hindered gas molecules from forming while it was hot, and where there is Si they also hinder any O from bonding to C or H. The density is an input. So fast a quench leaves far more dangling bonds than a real film has, and the composition may really crystallise or unmix. VASP then calculated the cells in r²SCAN+rVV10 at one k-point, without spin. A cell counts as relaxed if no force is over 0.15 eV/Å. A learned potential proposes how the ions follow a strain or a field, and directions in which it slides are pinned. That can leave one cell's modulus a fifth too high. The moduli are Voigt's averages, an upper bound. Neighbours are counted within 0.4 Å of the sum of their covalent radii but not across four-membered rings, and their means are over the atoms other than hydrogen. The mean bond length averages each kind of bond's median, and leaves out bonds to hydrogen. The formation energy is from the elements' crystals and molecules, whose runs had their own cutoff and k-meshes, with no correction. The electrons' responses are plain r²SCAN's. The spectrum is of independent electrons on a finer mesh, with the empty bands raised by HSE06's shift. The index is at 633 nm, from ε∞ in a finite field, with that spectrum's dispersion. A defect's absorption can pull a cell's index below √ε∞.", "check_against_measurements": {"summary": "Against measurements on deposited films, at their measured densities, this method's mean error, and its root-mean-square error in a change, were: Young's modulus 15% high and 31% (9 cases, and 4 with no value); index 31% high and 76% (10 cases, and 7 with no value); dielectric constant κ 4% low and 23% (13 cases, and 1 with no value). Over amorphous materials of all sorts, they were 1% high and 2% for 50 bond lengths, and 1% high and 13% for 53 coordination numbers. The index did no better than predicting no change. No formation energy or thermal conductivity was compared.", "properties": {"Young's modulus": {"bar": "missed, with an error in a change of 31%, against a bar of 22% and 143% for predicting no change", "least_change_taken_as_resolved": "37%"}, "dielectric constant κ": {"bar": "missed, with an error in a change of 23%, against a bar of 15% and 40% for predicting no change", "least_change_taken_as_resolved": "27%"}, "mean bond length": {"bar": "missed, with an error in a change of 2.7% among films, against a bar of 2% and 22% for predicting no change", "least_change_taken_as_resolved": "4%"}, "mean coordination number": {"bar": "missed, with an error in a change of 13% (15% among films), against a bar of 10% and 69% for predicting no change", "least_change_taken_as_resolved": "17%"}}, "failed": {"refractive index": "an error in a change of 76%, against a bar of 3.5% and 18% for predicting no change"}}, "atoms_in_the_cell": {"H": 43, "N": 43, "Si": 43}, "density_g_per_cm3": 2.21, "youngs_modulus_gpa": 108.628, "mean_coordination": 3.5, "mean_bond_length_angstrom": 1.757, "formation_energy_ev_per_atom": -0.641, "pressure_gpa": 0.644, "bulk_modulus_gpa": 66.52, "shear_modulus_gpa": 44.236, "failures": [], "structure_from_the_learned_potential": {"cubic_cell_side_angstrom": 11.167, "positions_angstrom": {"H": [[8.593, 5.322, 7.323], [9.878, 7.17, 10.116], [9.323, 2.156, 5.1], [10.822, 8.037, 0.977], [4.91, 6.216, 5.288], [2.776, 2.888, 2.875], [3.62, 1.149, 3.229], [0.684, 10.06, 7.666], [0.889, 1.418, 8.921], [5.376, 4.243, 4.951], [7.556, 6.693, 10.286], [6.303, 9.749, 4.872], [3.303, 8.043, 10.369], [0.151, 6.866, 7.7], [9.956, 0.217, 2.893], [2.478, 9.451, 0.947], [6.919, 5.298, 5.755], [5.759, 5.93, 3.565], [8.896, 8.991, 9.47], [2.915, 2.616, 0.854], [6.206, 6.112, 7.457], [7.296, 3.257, 5.686], [4.495, 10.06, 6.303], [1.514, 8.131, 7.784], [1.008, 7.816, 10.156], [4.825, 1.213, 0.339], [8.514, 3.967, 3.674], [7.621, 8.891, 0.235], [5.452, 8.837, 9.569], [1.906, 7.164, 1.012], [8.424, 9.56, 5.379], [7.171, 7.514, 8.597], [0.705, 5.715, 8.978], [5.014, 3.07, 3.151], [9.581, 10.328, 7.644], [1.167, 3.357, 4.546], [2.932, 0.539, 1.4], [9.99, 10.348, 0.182], [3.586, 9.203, 7.925], [1.309, 1.059, 3.487], [6.204, 8.187, 3.031], [5.52, 8.163, 6.862], [10.762, 0.886, 6.852]], "N": [[10.284, 3.735, 9.6], [9.591, 8.846, 3.118], [6.115, 0.727, 3.425], [3.268, 1.934, 8.005], [7.687, 4.446, 3.335], [5.503, 7.343, 0.64], [8.808, 2.448, 7.677], [0.213, 3.377, 2.044], [2.696, 10.022, 3.493], [6.3, 4.482, 0.842], [5.746, 1.418, 0.722], [4.927, 4.02, 7.583], [1.828, 5.38, 2.986], [7.014, 9.956, 7.933], [7.975, 6.686, 1.663], [1.949, 3.665, 9.856], [0.669, 3.432, 7.304], [7.936, 7.086, 4.319], [2.974, 4.635, 5.718], [0.959, 7.872, 3.751], [10.293, 6.023, 2.872], [4.953, 9.99, 1.658], [0.475, 5.593, 5.411], [3.573, 5.147, 0.774], [6.136, 1.521, 8.331], [5.08, 6.08, 9.764], [4.703, 3.189, 10.222], [4.664, 10.938, 6.771], [4.312, 2.099, 5.463], [7.608, 2.932, 10.233], [9.554, 5.102, 7.074], [3.635, 6.554, 7.552], [0.214, 10.271, 4.952], [7.332, 0.674, 5.969], [2.992, 7.884, 5.531], [10.096, 7.817, 5.718], [7.864, 10.872, 1.451], [8.384, 0.387, 9.693], [9.749, 1.755, 0.465], [0.303, 5.549, 0.271], [3.641, 7.527, 2.718], [2.049, 0.421, 5.943], [9.087, 4.351, 0.925]], "Si": [[2.736, 6.278, 1.812], [8.976, 7.218, 2.952], [7.12, 10.952, 4.489], [0.036, 1.691, 1.411], [1.722, 2.559, 8.51], [8.957, 0.236, 0.159], [7.325, 7.474, 0.333], [4.447, 3.726, 5.931], [4.808, 1.774, 3.815], [4.783, 2.627, 8.576], [5.145, 5.573, 0.234], [10.605, 6.39, 6.534], [4.728, 7.732, 10.195], [3.576, 6.28, 5.848], [7.742, 1.823, 8.946], [8.19, 2.16, 6.058], [1.581, 3.685, 2.998], [1.64, 11.081, 4.333], [6.155, 2.938, 0.003], [0.535, 4.68, 9.983], [7.718, 4.942, 1.704], [5.084, 8.306, 2.114], [2.604, 8.35, 3.913], [1.34, 4.245, 5.939], [0.515, 10.968, 6.529], [0.562, 6.228, 3.798], [10.568, 4.875, 1.58], [4.977, 5.655, 8.12], [2.881, 8.091, 7.294], [6.248, 0.158, 7.232], [6.208, 0.142, 1.791], [10.806, 8.774, 4.412], [6.885, 8.307, 7.401], [3.511, 1.005, 6.541], [3.234, 10.348, 1.842], [3.208, 3.65, 11.026], [8.791, 10.435, 2.929], [10.075, 3.642, 7.878], [9.189, 3.202, 10.862], [8.544, 10.177, 8.683], [6.986, 5.655, 4.344], [11.097, 7.208, 10.962], [8.374, 8.096, 5.635]]}}, "structure_relaxed_by_dft": {"cubic_cell_side_angstrom": 11.167, "positions_angstrom": {"H": [[8.555, 5.309, 7.186], [9.811, 7.219, 10.218], [9.355, 2.181, 5.104], [10.881, 8.061, 1.03], [5.031, 6.29, 5.373], [2.693, 2.934, 2.864], [3.618, 1.172, 3.197], [0.539, 10.032, 7.69], [0.902, 1.396, 8.911], [5.509, 4.202, 4.95], [7.532, 6.624, 10.281], [6.309, 9.745, 4.898], [3.273, 8.083, 10.382], [0.144, 6.847, 7.738], [9.906, 0.227, 2.928], [2.473, 9.475, 0.85], [6.932, 5.292, 5.781], [5.727, 5.902, 3.568], [9.049, 9.025, 9.314], [2.924, 2.591, 0.86], [6.19, 6.15, 7.47], [7.306, 3.284, 5.7], [4.44, 10.019, 6.577], [1.425, 8.161, 7.586], [0.952, 7.823, 10.134], [4.753, 1.284, 0.453], [8.486, 3.943, 3.662], [7.64, 8.862, 0.141], [5.431, 8.862, 9.551], [1.948, 7.197, 0.906], [8.434, 9.52, 5.367], [7.203, 7.549, 8.618], [0.682, 5.752, 9.001], [5.029, 3.086, 3.138], [9.522, 10.55, 7.527], [2.046, 2.592, 5.798], [2.964, 0.58, 1.356], [9.995, 10.352, 0.167], [3.517, 9.212, 7.865], [1.362, 1.123, 3.595], [6.19, 8.183, 3.028], [5.53, 8.18, 6.865], [10.851, 0.957, 6.789]], "N": [[10.249, 3.753, 9.627], [9.565, 8.841, 3.124], [6.115, 0.717, 3.415], [3.252, 1.94, 8.003], [7.663, 4.441, 3.341], [5.494, 7.344, 0.617], [8.8, 2.46, 7.685], [0.194, 3.371, 2.102], [2.649, 10.023, 3.408], [6.287, 4.503, 0.822], [5.721, 1.434, 0.733], [4.905, 4.045, 7.543], [1.768, 5.403, 2.913], [7.027, 9.976, 7.922], [7.945, 6.694, 1.674], [1.916, 3.66, 9.858], [0.603, 3.491, 7.34], [7.913, 7.067, 4.337], [3.058, 4.705, 5.531], [0.943, 7.872, 3.756], [10.271, 6.027, 2.898], [4.939, 9.988, 1.641], [0.552, 5.556, 5.428], [3.546, 5.141, 0.735], [6.143, 1.557, 8.315], [5.021, 6.109, 9.735], [4.693, 3.215, 10.197], [4.693, 10.981, 6.732], [4.378, 2.093, 5.454], [7.596, 2.934, 10.25], [9.543, 5.105, 7.067], [3.597, 6.576, 7.494], [0.19, 10.272, 4.948], [7.347, 0.694, 5.953], [3.059, 7.917, 5.451], [10.106, 7.768, 5.703], [7.857, 10.863, 1.45], [8.386, 0.4, 9.687], [9.721, 1.764, 0.492], [0.275, 5.559, 0.286], [3.611, 7.528, 2.664], [2.121, 0.209, 5.972], [9.083, 4.357, 0.958]], "Si": [[2.678, 6.261, 1.764], [8.964, 7.199, 2.967], [7.093, 10.955, 4.5], [0.01, 1.741, 1.47], [1.667, 2.589, 8.459], [8.962, 0.248, 0.152], [7.324, 7.445, 0.31], [4.46, 3.754, 5.857], [4.808, 1.786, 3.797], [4.762, 2.652, 8.54], [5.11, 5.566, 0.198], [10.681, 6.326, 6.531], [4.696, 7.755, 10.184], [3.619, 6.297, 5.763], [7.744, 1.853, 8.942], [8.21, 2.185, 6.061], [1.498, 3.687, 3.274], [1.646, 11.059, 4.337], [6.132, 2.951, 11.157], [0.512, 4.688, 9.985], [7.703, 4.942, 1.71], [5.065, 8.297, 2.1], [2.585, 8.349, 3.855], [1.414, 3.955, 5.673], [0.523, 10.947, 6.536], [0.566, 6.207, 3.839], [10.585, 4.863, 1.628], [4.931, 5.681, 8.089], [2.831, 8.093, 7.195], [6.255, 0.186, 7.223], [6.193, 0.137, 1.776], [10.801, 8.763, 4.419], [6.893, 8.323, 7.41], [3.5, 1.031, 6.521], [3.211, 10.362, 1.777], [3.177, 3.632, 11.02], [8.772, 10.414, 2.929], [10.092, 3.666, 7.883], [9.179, 3.222, 10.882], [8.579, 10.241, 8.621], [6.951, 5.635, 4.362], [11.081, 7.221, 11.002], [8.394, 8.055, 5.644]]}}, "run_times": ["melt and quenches on learned NEPs in LAMMPS, and an anneal on PET-MAD-S 1.6, 6 runs (129 to 131 atoms): 5,701 to 7,152 s each on 4 vCPUs (AMD EPYC).", "r²SCAN+rVV10 relaxation in VASP, 6 runs (129 to 131 atoms): 1,120 to 1,937 s each on 16 vCPUs (AMD EPYC).", "r²SCAN response to a field in VASP, 4 runs (129 to 131 atoms): 1,012 to 2,135 s each on 16 vCPUs (AMD EPYC).", "r²SCAN+rVV10 force constants in VASP, 3 runs (129 to 131 atoms): 643 to 1,249 s each on 16 vCPUs (AMD EPYC, Intel Xeon).", "r²SCAN+rVV10 elastic constants in VASP, 6 runs (129 to 131 atoms): 1,106 to 1,511 s each on 16 vCPUs (AMD EPYC).", "HSE06 levels in VASP, 4 runs (129 to 131 atoms): 97 to 163 s each on 16 vCPUs (AMD EPYC, Intel Xeon).", "r²SCAN optical spectrum in VASP, 4 runs (129 to 131 atoms): 473 to 687 s each on 16 vCPUs (AMD EPYC).", "r²SCAN+rVV10 force constants in VASP, with no result: 465 s on 16 vCPUs (AMD EPYC)."]}